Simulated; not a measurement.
{"formula": "NaNiO2", "space_group": "C2/m", "property": "relaxed structure and ground state", "method": {"name": "BLYP", "program": "dft", "in_general": "The crystal is relaxed with density functional theory in a plane-wave PAW code, using BLYP, a GGA functional, with spin. DFT starts from a learned potential's guess (PET-MAD or PET-OMat) where that lies near the starting structure, and from the starting structure too where the guess goes far. A few collinear magnetic orders are tried wherever a moment survives, and the relaxation keeps the starting symmetry unless such an order lowers it. All this is at 0 K, for perfectly ordered crystals, without zero-point energy, spin–orbit coupling, a Hubbard U or long-range dispersion forces."}, "caution": "Some of these results are doubtful; see the notes after them.", "structure": {"cell": {"a": 5.589, "b": 2.878, "c": 5.687, "beta": 112.1}, "sites": [["Na", "2a", 0, 0, 0], ["Ni", "2d", 0, 0.5, 0.5], ["O", "4i", 0.208, 0, 0.6969]], "relaxed_in": "BLYP", "starting_structure": "a measured one from the Crystallography Open Database", "before_relaxation": {"space_group": "C2/m", "cell": {"a": 5.33, "b": 2.86, "c": 5.59, "beta": 110.5}, "sites": [["Na", "2a", 0, 0, 0], ["Ni", "2d", 0, 0.5, 0.5], ["O", "4i", 0.222, 0, 0.705]]}}, "values": {"volume_Å3_per_atom": 10.6, "density_g_per_cm3": 4.45, "formation_energy_eV_per_atom": -1.244, "band_gap_eV": 0.32, "least_direct_gap_eV": 0.71, "magnetic_order": "antiferromagnetic", "net_spin_moment_μB_per_formula_unit": 0.0, "largest_atomic_spin_moment_μB": 0.7}, "measured": ["Measured at an unlisted temperature: a = 5.330 Å, b = 2.860 Å, c = 5.590 Å and β = 110.50° (Dyer et al., Journal of the American Chemical Society 76, 1499, 1954; COD 4124638). The relaxed volume is 6.2% larger. In the measured cell, the relaxed fractional coordinates put every atom within 0.08 Å of its measured place."], "notes_on_the_results": {"notes": ["Relaxed NaNiO₂: space group C2/m, 4 atoms in the primitive cell, 10.60 Å³ per atom, 4.45 g/cm³", "Neighbours: Na has 6 O (4 at 2.36 and 2 at 2.41 Å) [NaO₆ octahedron, angles 75 to 105°]. Ni has 6 O (4 at 1.92 and 2 at 2.30 Å) [NiO₆ octahedron, uneven bonds, angles 83 to 97°]. O has 3 Ni (2 at 1.92 and 1 at 2.30 Å, the nearest two 97° apart) and 3 Na (2 at 2.36 and 1 at 2.41 Å). The shortest Na–Na distance is 2.88 Å, Ni–Ni 2.88 Å and Na–Ni 3.15 Å.", "Formation energy: −1.244 eV per atom, from bcc Na (space group Im-3m), ferromagnetic fcc Ni (space group Fm-3m) and O₂ molecules.", "Magnetism: undecided, since the lowest states are too close to rank with confidence. One has a net moment of 1.0 μB per formula unit, and the results here are for another, which is antiferromagnetic, with no net moment. Spins are parallel out to 5.14 Å, and opposed in all of the Ni–Ni pairs at 5.50 Å and in none at 5.59 Å. The spins form alternating (001) layers, 5.3 Å apart. The moments within atomic spheres, whose radii are about 0.4 of each atom's shortest bond and so grow with it, are Ni ±0.70, O ±0.12 μB.", "This is the lowest state found from 12 collinear starts. On the structure relaxed from parallel spins, rougher runs with fewer k-points give the states these energies in meV per Ni, by the share of Ni–Ni pairs that are opposed: this order (none at 2.88 Å, none at 3.14 Å, all at 5.50 Å and all at 5.69 Å), −1.0; none at 2.88 Å, none at 3.14 Å, half at 5.50 Å and half at 5.69 Å, −0.5; none at 2.88 Å, half at 3.14 Å, half at 5.50 Å and none at 5.69 Å, −0.3; none at 2.88 Å, half at 3.14 Å, half at 5.50 Å and all at 5.69 Å, 0.0; parallel, 0; all at 2.88 Å, half at 3.14 Å, half at 5.50 Å and all at 5.69 Å, +4.6. With the full k-points, and relaxed only where that promised a gain, this state lies 1.0 meV per Ni below parallel spins. Relaxing this order promised next to no gain, so its structure is the one to which the parallel start relaxed. The gap depends on the order: in BLYP and on the same k-points, the other state, with a net moment of 1.0 μB per formula unit, has a gap that is 0.15 eV narrower. The list leaves out further states, from +1.5 up.", "Band gap (BLYP): 0.32 eV, indirect. The least direct gap is 0.71 eV. That is in the zone of the magnetic cell, which is twice as large as the crystal's primitive cell and folds its bands."]}, "run_times": {"this_calculation": ["BLYP single point, 21 runs: from 3 s (4 atoms, 288 k-points, light settings) to 8 s (8 atoms, 507 k-points, spin-polarised) on 4 vCPUs (AMD EPYC), summing to 99 s.", "BLYP single point (16 atoms, 108 k-points, spin-polarised, light settings): 9 s on 16 vCPUs (Intel Xeon).", "BLYP relaxation (4 atoms, 500 k-points, spin-polarised, 8 steps): 10 s on 4 vCPUs (AMD EPYC).", "BLYP single point with band energies (8 atoms, 507 k-points, bands at 411 k-points, spin-polarised): 16 s on 16 vCPUs (AMD EPYC).", "BLYP single point with band energies, 2 runs (8 atoms, 507 k-points, spin-polarised): 8 s (bands at 30 k-points) and 10 s (bands at 59 k-points) on 4 vCPUs (AMD EPYC).", "Together these used 15 vCPU-minutes."]}}